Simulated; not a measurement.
{"formula": "Ni5Cu", "space_group": "P-6m2", "property": "electric field gradients and quadrupole couplings", "method": {"name": "r²SCAN", "program": "our DFT code", "known_error": "In our tests on 74 crystals, none a known magnet or with a U, 83 quadrupole couplings lay typically 10% from the measured ones, but small ones can be far off, and in four salts with nearly degenerate d orbitals Fe's Mössbauer splittings were mostly 1.6 to 3 times too large."}, "notes": ["The gradients are for atoms at rest. Vzz is the tensor's principal value of largest size. A coupling is the size of eQVzz/h, for the isotope's tabulated quadrupole moment Q (Stone, IAEA, INDC(NDS)-0833, 2021). A site's number counts its element's sites in the structure's order.", "The gradients are those of the magnetic state, whose order, uneven filling of the orbitals or slight distortion can give a site a gradient or an asymmetry that the structure's symmetry forbids. Where it makes a site's atoms differ, the largest is given. An NQR line leaves out the hyperfine field of that order, which would split it.", "The remaining notes are on the crystal's structure and ground state.", "r²SCAN can give a metal moments that are too large, or that the real one lacks, and can choose the wrong order."], "caution": "Some of these results are doubtful; see the notes after them.", "structure": {"cell": {"a": 2.464, "c": 12.216}, "sites": [["Ni", "1a", 0, 0, 0], ["Ni", "2g", 0, 0, 0.3291], ["Ni", "2h", "1/3", "2/3", 0.1658], ["Cu", "1d", "1/3", "2/3", 0.5]], "relaxed_in": "r²SCAN", "starting_structure": "a calculated one from the Alexandria database"}, "values": {"sites": {"Ni1": {"Vzz_1e21_V_per_m2": null}, "Ni2": {"Vzz_1e21_V_per_m2": -2.35, "asymmetry": 0.0, "isotope": "61Ni", "quadrupole_coupling_size_MHz": 9.19, "highest_NQR_line_MHz": 4.59}, "Ni3": {"Vzz_1e21_V_per_m2": null}, "Cu": {"Vzz_1e21_V_per_m2": -0.28, "asymmetry": 0.0, "Vzz_axis": "along c", "isotope": "63Cu", "quadrupole_coupling_size_MHz": 1.47, "highest_NQR_line_MHz": 0.735}}}, "ground_state": {"method": "r²SCAN", "program": "our DFT code", "energy_above_hull_meV_per_atom": 49, "magnetic_order": "antiferromagnetic", "kind_of_order_is_decided_in_this_method": false}, "notes_on_the_results": {"notes": ["In 10²¹ V/m², Vzz comes out as −1.29 (asymmetry 0.00) at Ni1 and +0.36 (asymmetry 0.00) at Ni3. That isn't given as a value, since it changes much with the k-points.", "At Cu, a coarser mesh of k-points changes the gradient by 21%.", "By Löwdin's projections, Cu's d orbitals hold 9.78 electrons, and dxy + dx²−y² − (dxz + dyz)/2 − dz² is +0.01, with z along the axis of Vzz. These counts move charge from anions to cations, so they compare only between sites with like neighbours, and to about 0.03 electron. A positive imbalance makes Vzz more positive, but uneven p orbitals, which aren't counted, often outweigh it.", "The gradient at Ni2 is less sure than the known error says. In our repeats of gradients over 0.3 × 10²¹ V/m² that passed our other checks, our DFT code's and VASP's sizes differed by over a quarter at 17 of 48 sites of Ni and 12 of 44 of Ir, against 4% of all others.", "At Ni2, a coarser mesh of k-points may change the gradient by up to a quarter, or by 0.04 × 10²¹ V/m² where it is small.", "The remaining notes are on the crystal's structure and ground state.", "Another structure of this formula, one from Alexandria in space group P4/mmm, lies 25 meV per atom below the crystal.", "The magnetic order is undecided, since the lowest states are too close to rank with confidence."]}, "run_times": {"this_property": ["Our DFT code, r²SCAN single point with electric field gradients, 2 runs (12 atoms, spin-polarised): 50 s (800 k-points) and 83 s (2,028 k-points) on 16 vCPUs (Intel Xeon).", "Our DFT code, r²SCAN single point (12 atoms, 800 k-points, spin-polarised): 1.7 min on 16 vCPUs (Intel Xeon).", "Together these used 63 vCPU-minutes."]}}